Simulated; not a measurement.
{"material": "amorphous Ge₂₅Sb₂₀Se₅₅", "nominal_atomic_percent": {"Ge": 25.0, "Sb": 20.0, "Se": 55.0}, "how_its_cells_were_made": "A learned potential (a NEP) cooled 6 melts of about 100 atoms (starting temperature 1200 K) at 0.7 K/ps, under 0.3 GPa, and another, PET-MAD, annealed them. VASP, in r²SCAN+rVV10 without spin, then relaxed each glass's atoms and volume at 0 K. The melts were cooled under a load, which was chosen to bring six trial glasses near their measured densities. So fast a quench leaves more disorder than a real glass has, and the composition may really crystallise or unmix.", "cell": "Number 5 of 6. One cell's values scatter about the glass's.", "atoms_in_the_cell": {"Ge": 25, "Sb": 20, "Se": 55}, "structure": {"method": "A learned potential's quench, last relaxed in r²SCAN+rVV10 by our DFT code.", "cubic_cell_side_angstrom": 14.389, "positions_angstrom": {"Ge": [[0.75, 10.13, 8.17], [6.34, 2.47, 3.75], [11.45, 7.9, 1.97], [5.56, 12.7, 14.36], [3.29, 4.86, 3.61], [0.65, 14.37, 7.95], [2.92, 6.4, 13.81], [7.85, 10.18, 6.45], [13.07, 1.96, 11.79], [11.1, 9.69, 8.38], [8.14, 12.35, 12.23], [8.29, 13.06, 5.18], [12.51, 12.76, 7.16], [8.59, 9.1, 10.67], [7.05, 7.99, 7.49], [0.7, 1.71, 2.7], [13.88, 4.95, 3.01], [0.05, 7.08, 1.87], [13.12, 0.08, 13.53], [1.95, 7.2, 8.89], [4.38, 1.17, 3.01], [1.62, 14.19, 1.08], [8.39, 1.23, 4.49], [1.13, 7.55, 12.67], [7.78, 1.45, 1.36]], "Sb": [[9.61, 5.26, 3.48], [0.67, 2.6, 8.5], [3.64, 1.1, 6.75], [12.79, 10.9, 14.08], [4.28, 9.82, 12.4], [5.93, 6.21, 4.63], [1.65, 8.38, 5.12], [11.51, 6.2, 9.54], [6.67, 2.66, 8.4], [6.43, 1.63, 12.17], [10.58, 3.7, 13.86], [10.89, 8.09, 11.66], [4.81, 10.85, 4.71], [8.23, 10.82, 2.27], [12.22, 2.99, 8.45], [11.52, 1.63, 5.96], [13.31, 12.14, 2.3], [4.47, 7.72, 6.64], [9.0, 5.45, 12.12], [4.68, 5.04, 11.07]], "Se": [[5.03, 3.62, 5.4], [0.69, 6.24, 10.67], [10.48, 7.59, 7.55], [7.98, 1.28, 10.18], [7.57, 9.95, 12.63], [1.63, 9.82, 12.7], [0.92, 1.88, 10.95], [7.93, 12.82, 0.38], [13.56, 7.29, 14.02], [3.18, 4.18, 13.05], [10.45, 13.92, 7.16], [9.84, 1.95, 2.67], [6.72, 4.39, 12.7], [12.5, 9.67, 10.29], [10.58, 9.82, 0.64], [14.03, 13.92, 5.75], [1.53, 12.08, 2.18], [12.18, 10.54, 6.45], [6.09, 0.45, 7.17], [9.14, 2.73, 6.27], [0.93, 13.58, 13.23], [8.75, 1.43, 13.45], [11.52, 1.23, 10.18], [1.63, 10.81, 5.93], [11.57, 12.82, 12.81], [4.97, 7.46, 13.27], [1.09, 4.75, 4.78], [6.66, 3.75, 1.79], [6.68, 9.03, 4.25], [2.95, 2.9, 2.09], [4.21, 0.21, 0.72], [7.78, 5.94, 6.44], [12.74, 0.18, 1.53], [14.03, 3.44, 1.22], [3.17, 14.17, 4.52], [12.7, 4.25, 12.32], [4.6, 10.65, 0.51], [5.66, 13.12, 12.02], [9.45, 4.63, 9.74], [12.04, 4.85, 4.51], [14.06, 8.91, 3.34], [4.46, 2.63, 9.97], [6.37, 12.55, 3.39], [9.07, 10.86, 9.05], [2.49, 6.88, 1.72], [9.96, 12.19, 3.56], [2.81, 13.46, 8.17], [6.89, 7.66, 9.86], [3.47, 5.64, 7.92], [5.64, 11.21, 7.1], [9.79, 7.91, 3.74], [3.06, 9.21, 9.19], [10.0, 5.9, 0.95], [13.69, 12.88, 9.23], [0.21, 7.64, 7.24]]}}, "density": {"method": "The volume that VASP's r²SCAN+rVV10 gave after the learned potential's quench.", "known_error": "It was about 4% under the measured density in 32 chalcogenide glasses and films.", "g_per_cm3": 4.79}, "thermal_conductivity": {"method": "Calculated by the harmonic theory of Allen and Feldman, in r²SCAN+rVV10 without spin, by our plane-wave PAW DFT code. That relaxed the cell's atoms again at its volume, to 0.003 eV/Å, and found its force constants by perturbation theory, at 300 eV and Γ. They were interpolated to 4×4×4 wavevectors, with the long-ranged forces of the Born charges. A mode's diffusivity sums its couplings to the others by the heat flux, and we gave that sum's delta function a Gaussian's standard deviation of 0.37 meV, which is four spacings of the lower half of the modes. The modes have Bose–Einstein statistics, and the structure is frozen at every temperature. Anharmonicity, the long free paths of sound waves, any electrons' heat and a film's interfaces are left out.", "known_error": "It usually reads low, and it failed its check on changes. For about 35 chalcogenide glasses and films at room temperature, it gave a median of about 0.75 of the measured value, and 0.6 to 1.15 for eight in ten. Most bulk selenides read about 0.7, as did Ge₂Sb₂Te₅, the best-measured film, while one laboratory's films and two Te-rich glasses mostly read high. It followed the changes among bulk Ge–Ga–Se glasses, but among like tellurides it did worse than assuming none. Other temperatures are unchecked, and many such glasses soften or crystallise below 600 K.", "at_300_k_w_per_m_k": 0.153, "along_x_y_and_z_at_300_k_w_per_m_k": [0.157, 0.158, 0.146], "by_temperature_w_per_m_k": {"100 K": 0.139, "150 K": 0.147, "200 K": 0.151, "250 K": 0.152, "300 K": 0.153, "400 K": 0.154, "500 K": 0.155, "600 K": 0.155}}, "dielectric_response": {"method": "Perturbation theory in r²SCAN+rVV10 by our DFT code, on one shifted k-point, with the ions' part from the harmonic modes at Γ. One soft mode can dominate that part in a cell.", "known_error": "These weren't checked against measurements, and defect levels in a quenched cell's gap can inflate them. In 99 chalcogenide cells the electronic constant was a median 6% above that of a method in VASP, and the static one 9%. In this cell, the program warned that the k-points may be too few for this response.", "electronic_dielectric_constant": 9.7, "static_dielectric_constant": 18.9, "mean_born_charges_e": {"Ge": 2.21, "Sb": 2.36, "Se": -1.86}}, "run_times": ["r²SCAN+rVV10 relaxation, perturbation theory with a field and Allen–Feldman sums in our DFT code (100 atoms): 1,156 s on 16 vCPUs (AMD EPYC)."]}